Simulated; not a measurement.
{"material": "amorphous SiO₂/largely crystalline HfO₂ with an oxide layer of 75% W and 25% Nb", "family": "dipole layers between amorphous silica and largely crystalline hafnia", "design": {"dopant": "W", "codopant": "Nb", "share": 25}, "added_cations_1e14_per_cm2": {"Nb": 1.81, "W": 5.44}, "method": "Learned potentials made this structure. NEP89 quenched the two films, and PET-MAD relaxed them, and then, with every mass set to 25 u, melted the middle of the stack at 5000 K, held it at 3200 K for 4.5 ps, cooled it to 1400 K in 9 ps and then to 100 K, and relaxed it. r²SCAN at 500 eV (PAW, Γ point, dipole correction) then relaxed it for up to 12 steps, towards 0.12 eV/Å. Atoms tagged 0 stayed where the potentials put them, and those tagged 2 moved as one body. The undoped stacks' and crystalline oxides' values were calculated beforehand in the DFT code, with the same PAW files. A threshold shift is the vacuum step of a blank, which is the same stack with a layer of HfO₂, less this stack's.", "check_against_measurements": "This method missed its check: for six elements, differences between mean shifts were 0.32 V off, where 0.25 was allowed and predicting no change gives 0.44. That supports a large change's direction, and not its size. The other quantities are unchecked. No measured shift was compared for Nb. No measured shift was compared for W.", "limits": "There is no silicon channel, gate metal or fixed charge, and the layer was put at the interface by hand. The potentials have no explicit long-range electrostatics. PET-MAD's energies favour large dipoles more than r²SCAN's do, so it probably exaggerates differences between layers. The slab's free faces can set its gap. The melt's height is fixed by an assumed volume for each oxide, which the added thickness mostly repeats.", "note": "This is one small glass. Its step scatters from glass to glass by 0.6 to 1.2 V, depending on the layer, so only the mean of many is a prediction. A state's shares are as the DFT code divides it among the atoms, and another division would give other shares.", "zero_of_the_shifts": "The blank only adds HfO₂ to HfO₂, which should shift nothing, yet its vacuum step lies 0.26 ± 0.05 V from that of the stack with no layer, for an unknown cause. So the zero of these shifts is unsure by about that much, and those from the blank were mostly more negative than the measured ones. This layer's mean shift is negative from the blank and positive from the stack with no layer, so the calculation doesn't show which way it moves a threshold.", "threshold_shift_of_all_cells_V": {"mean": -0.154, "standard_error": 0.077, "cells": 127, "mean_from_the_stack_with_no_layer": 0.11}, "r2SCAN": {"vacuum_step_hafnia_less_silica_eV": -1.323, "slab_gap_eV": 2.979, "highest_filled_state_shares": {"O": 0.95, "Si": 0.0, "Hf": 0.05, "Nb": 0.0, "W": 0.0}, "lowest_empty_state_shares": {"O": 0.34, "Si": 0.0, "Hf": 0.05, "Nb": 0.39, "W": 0.22}, "threshold_shift_V": 0.093, "largest_force_left_eV_per_angstrom": 0.109, "dopants": {"Nb": {"effective_coordination_number": 5.03, "oxygen_bond_angstrom": 1.958, "share_of_its_oxygens_on_Si": 0.0, "share_of_its_oxygens_on_Hf": 0.5}, "W": {"effective_coordination_number": 4.46, "oxygen_bond_angstrom": 1.829, "share_of_its_oxygens_on_Si": 0.07, "share_of_its_oxygens_on_Hf": 0.56}}, "Si_O_Si_bridges": 47, "oxygens_on_one_Si": 2, "O_O_bonds": 0}, "structure_from_the_learned_potentials": {"cell_angstrom": [10.5, 10.5, 31.0], "elements": "O Si O O Si Si O O O O O Si O Si O Si O O Si O O O O Si Si O Si O Si O Si O O O Si Si O O Si O O O Si O Si O Si Si Si O O O Si Si O O O Si O O O O O O O Si O O O O O O O O O Hf Hf O O O O O O O O Hf O O O O O O O Hf O O O O O O Hf Hf O O O O Hf O Hf Hf O O O Hf Hf O O O O Hf O O O Hf O Hf O O O Hf Hf Hf O Hf O Hf O Hf Hf Hf Hf O O Hf O O Nb O O W O O O O O O O W O W W O O O Nb W O O O O O O O W O", "tags": "1000001100100110001011011011110010101011100100010011000011100010000010102122111222221221122212122111122111111221111212211121222222222211112211111111111111111111111111111111111", "positions_angstrom": [[8.373, 9.508, 9.876], [5.124, 1.172, 6.469], [5.323, 3.706, 8.807], [8.865, 1.651, 6.172], [7.66, 2.62, 6.691], [10.136, 1.412, 7.142], [7.668, 1.459, 12.601], [3.702, 0.42, 10.673], [8.237, 4.099, 6.439], [4.528, 6.225, 8.813], [0.192, 8.522, 12.475], [8.641, 9.618, 8.299], [7.549, 8.554, 5.448], [3.358, 1.023, 12.146], [2.78, 2.56, 12.085], [0.167, 6.698, 8.833], [8.772, 8.165, 7.597], [3.753, 8.69, 9.274], [2.814, 9.984, 9.668], [9.89, 0.076, 8.021], [0.634, 4.02, 10.668], [4.887, 1.217, 12.816], [0.75, 8.021, 8.037], [9.739, 7.338, 11.838], [0.887, 9.942, 12.03], [2.434, 0.303, 8.333], [7.278, 8.76, 10.829], [8.183, 7.841, 11.798], [2.127, 3.281, 10.78], [3.232, 4.242, 10.131], [5.025, 7.752, 8.858], [9.002, 6.321, 5.629], [6.134, 1.811, 10.536], [10.246, 2.674, 8.171], [9.202, 1.854, 12.196], [6.013, 2.256, 9.004], [2.246, 0.012, 12.797], [3.163, 4.462, 7.41], [0.032, 2.73, 9.774], [1.141, 4.662, 13.778], [6.428, 9.87, 11.646], [3.552, 1.296, 6.089], [1.809, 5.321, 7.108], [3.012, 7.015, 13.887], [9.44, 5.14, 6.657], [1.423, 5.681, 8.661], [2.34, 0.419, 6.723], [10.007, 4.658, 13.621], [8.935, 7.883, 5.989], [7.305, 10.165, 7.575], [1.442, 9.65, 10.506], [9.58, 3.188, 13.044], [4.047, 4.688, 8.802], [1.264, 8.144, 6.488], [5.156, 1.198, 8.107], [0.493, 4.634, 6.387], [6.228, 7.903, 9.942], [6.285, 0.959, 11.908], [9.248, 2.202, 10.593], [9.471, 5.82, 8.135], [0.996, 1.225, 6.318], [10.416, 8.448, 5.584], [9.707, 5.949, 12.659], [2.024, 6.709, 6.241], [6.22, 2.295, 5.979], [6.49, 9.203, 6.526], [7.465, 2.416, 8.295], [5.609, 8.139, 7.382], [10.259, 7.073, 10.324], [2.268, 9.375, 6.201], [1.494, 1.988, 9.958], [5.518, 10.246, 5.792], [4.473, 4.967, 25.502], [0.022, 4.938, 21.946], [6.957, 10.216, 23.735], [8.432, 3.216, 25.122], [9.408, 7.11, 21.47], [5.604, 8.551, 21.893], [0.304, 6.624, 20.122], [1.707, 3.213, 23.736], [4.475, 8.465, 25.499], [6.954, 3.217, 23.739], [9.679, 3.225, 23.534], [4.475, 1.466, 25.499], [1.892, 10.205, 20.562], [5.842, 4.967, 24.029], [4.432, 10.218, 23.542], [5.413, 5.506, 17.161], [7.578, 5.11, 18.459], [1.707, 6.713, 23.738], [2.033, 1.461, 25.549], [9.727, 1.468, 25.488], [5.671, 1.13, 21.808], [0.594, 4.963, 24.021], [5.555, 8.74, 17.325], [7.287, 8.467, 25.55], [2.032, 4.961, 25.551], [9.635, 8.262, 16.914], [4.927, 9.967, 19.847], [0.486, 1.515, 21.886], [4.531, 2.809, 15.128], [0.597, 8.462, 24.019], [4.428, 6.718, 23.544], [5.468, 3.64, 19.688], [8.392, 8.99, 21.257], [2.579, 6.173, 19.118], [9.621, 10.096, 17.872], [3.064, 5.067, 21.644], [4.558, 6.823, 21.449], [0.597, 1.462, 24.018], [7.288, 1.465, 25.549], [0.704, 0.114, 16.558], [5.646, 4.972, 21.922], [6.956, 10.374, 20.735], [4.255, 3.418, 21.304], [2.033, 8.464, 25.55], [7.49, 2.976, 17.181], [6.956, 6.716, 23.74], [1.71, 10.214, 23.733], [1.671, 8.189, 19.808], [7.815, 6.515, 16.091], [2.691, 1.889, 14.996], [9.726, 4.968, 25.495], [9.547, 2.97, 21.472], [9.727, 8.465, 25.49], [8.433, 6.714, 25.123], [4.427, 3.221, 23.544], [9.68, 6.717, 23.534], [7.285, 4.966, 25.552], [3.178, 3.212, 25.128], [8.433, 10.214, 25.12], [5.844, 1.465, 24.028], [9.683, 10.217, 23.534], [3.179, 10.212, 25.125], [0.393, 8.481, 21.934], [1.462, 4.99, 20.389], [8.485, 1.133, 21.287], [10.108, 10.259, 21.144], [3.179, 6.712, 25.128], [5.845, 8.466, 24.027], [3.836, 10.222, 21.491], [5.154, 6.119, 19.641], [7.864, 3.773, 20.844], [1.692, 1.747, 19.782], [0.36, 3.357, 19.986], [7.629, 6.426, 20.855], [3.815, 4.951, 18.086], [8.407, 0.357, 16.365], [3.168, 1.706, 21.3], [2.407, 5.685, 14.742], [6.065, 1.41, 15.489], [4.062, 3.32, 16.96], [0.785, 6.7, 15.335], [3.689, 4.444, 14.341], [2.836, 0.952, 18.348], [2.852, 5.647, 16.594], [9.33, 4.911, 15.074], [6.793, 4.993, 20.02], [2.915, 8.73, 18.357], [6.993, 1.268, 17.02], [4.343, 9.803, 17.883], [3.641, 10.442, 16.321], [10.402, 0.896, 19.283], [3.072, 8.141, 21.296], [6.997, 4.878, 16.436], [2.065, 1.276, 16.615], [2.91, 3.637, 19.501], [10.248, 0.6, 12.319], [5.47, 0.961, 17.972], [10.186, 5.636, 17.67], [6.235, 4.052, 15.0], [1.297, 2.675, 17.319], [7.74, 0.123, 18.797], [9.754, 6.554, 16.306], [10.309, 8.959, 19.425]]}, "structure_after_r2SCAN": {"cell_angstrom": [10.5, 10.5, 31.0], "elements": "O Si O O Si Si O O O O O Si O Si O Si O O Si O O O O Si Si O Si O Si O Si O O O Si Si O O Si O O O Si O Si O Si Si Si O O O Si Si O O O Si O O O O O O O Si O O O O O O O O O Hf Hf O O O O O O O O Hf O O O O O O O Hf O O O O O O Hf Hf O O O O Hf O Hf Hf O O O Hf Hf O O O O Hf O O O Hf O Hf O O O Hf Hf Hf O Hf O Hf O Hf Hf Hf Hf O O Hf O O Nb O O W O O O O O O O W O W W O O O Nb W O O O O O O O W O", "tags": "1000001100100110001011011011110010101011100100010011000011100010000010102122111222221221122212122111122111111221111212211121222222222211112211111111111111111111111111111111111", "positions_angstrom": [[8.386, 9.48, 9.878], [5.124, 1.172, 6.469], [5.323, 3.706, 8.807], [8.865, 1.651, 6.172], [7.66, 2.62, 6.691], [10.136, 1.412, 7.142], [7.734, 1.414, 12.538], [3.728, 0.401, 10.685], [8.237, 4.099, 6.439], [4.528, 6.225, 8.813], [0.247, 8.46, 12.483], [8.641, 9.618, 8.299], [7.549, 8.554, 5.448], [3.389, 0.994, 12.164], [2.796, 2.51, 12.053], [0.167, 6.698, 8.833], [8.772, 8.165, 7.597], [3.753, 8.69, 9.274], [2.833, 9.986, 9.666], [9.89, 0.076, 8.021], [0.645, 3.986, 10.656], [4.968, 1.22, 12.778], [0.75, 8.021, 8.037], [9.779, 7.292, 11.846], [0.94, 9.877, 12.032], [2.434, 0.303, 8.333], [7.307, 8.704, 10.825], [8.217, 7.784, 11.796], [2.147, 3.259, 10.768], [3.24, 4.245, 10.138], [5.025, 7.752, 8.858], [9.002, 6.321, 5.629], [6.162, 1.782, 10.518], [10.246, 2.674, 8.171], [9.272, 1.775, 12.143], [6.013, 2.256, 9.004], [2.298, -0.054, 12.801], [3.163, 4.462, 7.41], [0.069, 2.696, 9.756], [1.387, 4.528, 13.48], [6.459, 9.819, 11.641], [3.552, 1.296, 6.089], [1.809, 5.321, 7.108], [3.367, 6.834, 13.511], [9.44, 5.14, 6.657], [1.423, 5.681, 8.661], [2.34, 0.419, 6.723], [10.243, 4.545, 13.489], [8.935, 7.883, 5.989], [7.305, 10.165, 7.575], [1.468, 9.627, 10.501], [9.706, 3.106, 12.952], [4.047, 4.688, 8.802], [1.264, 8.144, 6.488], [5.156, 1.198, 8.107], [0.493, 4.634, 6.387], [6.241, 7.876, 9.934], [6.354, 0.907, 11.86], [9.303, 2.1, 10.543], [9.471, 5.82, 8.135], [0.996, 1.225, 6.318], [10.416, 8.448, 5.584], [9.799, 5.894, 12.66], [2.024, 6.709, 6.241], [6.22, 2.295, 5.979], [6.49, 9.203, 6.526], [7.465, 2.416, 8.295], [5.609, 8.139, 7.382], [10.273, 7.056, 10.325], [2.268, 9.375, 6.201], [1.541, 1.981, 9.911], [5.518, 10.246, 5.792], [5.146, 4.731, 25.135], [0.72, 4.708, 21.602], [7.63, 9.98, 23.368], [9.105, 2.98, 24.755], [10.05, 6.879, 21.115], [6.276, 8.327, 21.525], [0.979, 6.429, 19.813], [2.38, 2.977, 23.369], [5.148, 8.229, 25.132], [7.627, 2.981, 23.372], [10.353, 2.988, 23.167], [5.148, 1.23, 25.132], [2.568, 9.98, 20.192], [6.515, 4.731, 23.662], [5.106, 9.982, 23.175], [5.897, 5.465, 16.705], [8.037, 5.01, 18.002], [2.38, 6.477, 23.371], [2.706, 1.225, 25.182], [10.4, 1.232, 25.121], [6.329, 0.887, 21.465], [1.267, 4.727, 23.654], [6.313, 8.653, 16.898], [7.96, 8.231, 25.183], [2.705, 4.724, 25.184], [10.07, 8.244, 16.558], [5.616, 9.75, 19.468], [1.193, 1.28, 21.536], [5.048, 2.719, 14.72], [1.27, 8.226, 23.652], [5.102, 6.482, 23.177], [6.32, 3.241, 19.46], [9.081, 8.758, 20.858], [3.14, 5.999, 18.69], [10.185, 10.017, 17.579], [3.774, 4.881, 21.313], [5.239, 6.587, 21.084], [1.27, 1.226, 23.651], [7.961, 1.229, 25.182], [1.32, -0.114, 16.247], [6.372, 4.737, 21.55], [7.648, 10.171, 20.402], [4.954, 3.185, 20.931], [2.706, 8.228, 25.183], [7.993, 2.902, 16.735], [7.629, 6.48, 23.373], [2.383, 9.977, 23.366], [2.33, 7.992, 19.407], [8.258, 6.525, 15.684], [3.178, 1.771, 14.746], [10.399, 4.732, 25.128], [10.276, 2.738, 21.106], [10.4, 8.228, 25.123], [9.106, 6.478, 24.756], [5.1, 2.985, 23.177], [10.353, 6.481, 23.167], [7.958, 4.73, 25.185], [3.851, 2.976, 24.761], [9.106, 9.978, 24.753], [6.518, 1.229, 23.661], [10.356, 9.98, 23.167], [3.853, 9.976, 24.758], [1.059, 8.25, 21.562], [2.172, 4.814, 20.082], [9.158, 0.92, 20.982], [10.796, 10.038, 20.808], [3.852, 6.476, 24.761], [6.518, 8.23, 23.66], [4.515, 9.996, 21.117], [5.698, 5.746, 19.265], [8.744, 3.626, 20.274], [2.378, 1.535, 19.389], [1.132, 3.17, 19.676], [8.256, 6.209, 20.462], [4.38, 4.84, 17.662], [9.04, 0.349, 16.022], [3.863, 1.491, 20.9], [2.773, 5.497, 14.371], [6.596, 1.296, 15.09], [4.654, 3.204, 16.574], [1.16, 6.561, 15.005], [4.042, 4.262, 13.916], [3.562, 0.65, 18.036], [3.262, 5.443, 16.176], [9.672, 4.704, 15.005], [7.453, 4.738, 19.642], [3.684, 8.467, 17.985], [7.553, 1.187, 16.592], [5.047, 9.612, 17.53], [4.251, 10.237, 15.958], [11.024, 0.742, 19.01], [3.762, 7.897, 20.879], [7.535, 4.825, 15.996], [2.719, 0.987, 16.327], [3.691, 3.505, 19.152], [10.3, 0.523, 12.301], [6.09, 0.811, 17.596], [10.599, 5.676, 17.434], [6.702, 3.984, 14.594], [1.998, 2.316, 17.254], [8.37, -0.023, 18.482], [10.172, 6.532, 16.031], [11.011, 8.799, 19.002]]}, "run_times": ["melt and quench of 2 cells with the learned potential PET-MAD, 64 runs (175 atoms): 2,221 to 6,387 s each on 4 vCPUs (AMD EPYC, Intel Xeon).", "r²SCAN relaxation, 128 runs (175 atoms): 112 to 1,471 s each on 16 vCPUs (AMD EPYC, Intel Xeon).", "HSE06 single point, 4 runs (175 atoms): 628 to 1,194 s each on 16 vCPUs (AMD EPYC, Intel Xeon)."]}